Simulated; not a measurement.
{"formula": "BaGa4Se7", "space_group": "Pc", "property": "relaxed structure and ground state", "method": {"name": "BEEF-vdW", "program": "VASP 6.6.1", "in_general": "The crystal is relaxed with density functional theory in VASP, a plane-wave PAW code, using BEEF-vdW, a nonlocal van der Waals functional that was trained on molecules, solids and surfaces, with spin. DFT starts from a learned potential's guess (PET-MAD or PET-OMat) where that lies near the starting structure, and from the starting structure too where the guess goes far. A few collinear magnetic orders are tried wherever a moment survives, and the relaxation keeps the starting symmetry unless such an order lowers it. All this is at 0 K, for perfectly ordered crystals, without zero-point energy, spin–orbit coupling or a Hubbard U. VASP gives the energies, forces and stresses, and our own optimiser moves the atoms and the cell, with the stress corrected for the finite cutoff."}, "values": {"volume_Å3_per_atom": 28.38, "density_g_per_cm3": 4.73, "formation_energy_eV_per_atom": -0.893, "band_gap_eV": 1.47, "least_direct_gap_eV": 1.47, "magnetic_order": "none"}, "structure": {"cell": {"a": 7.822, "b": 6.714, "c": 15.126, "beta": 120.98}, "sites": [["Ba", "2a", 0, 0.1493, 0], ["Ga", "2a", 0.0747, 0.3506, 0.3217], ["Ga", "2a", 0.3298, 0.1284, 0.8244], ["Ga", "2a", 0.5527, 0.3421, 0.3042], ["Ga", "2a", 0.5683, 0.4797, 0.0461], ["Se", "2a", 0.2391, 0.4104, 0.505], ["Se", "2a", 0.2341, 0.4717, 0.7386], ["Se", "2a", 0.4552, 0.0198, 0.2211], ["Se", "2a", 0.5727, 0.1281, 0.0084], ["Se", "2a", 0.7461, 0.4693, 0.7406], ["Se", "2a", 0.7783, 0.3573, 0.4894], ["Se", "2a", 1.0019, -0.0023, 0.7773]], "relaxed_in": "BEEF-vdW", "starting_structure": "a measured one from the Crystallography Open Database", "before_relaxation": {"space_group": "Pc", "cell": {"a": 7.625, "b": 6.511, "c": 14.702, "beta": 121.24}, "sites": [["Ba", "2a", 0, 0.1465, 0], ["Ga", "2a", 0.0712, 0.3417, 0.3184], ["Ga", "2a", 0.3265, 0.1368, 0.8212], ["Ga", "2a", 0.5567, 0.3341, 0.3055], ["Ga", "2a", 0.5639, 0.4928, 0.0464], ["Se", "2a", 0.2354, 0.3901, 0.5042], ["Se", "2a", 0.2345, 0.4822, 0.7367], ["Se", "2a", 0.4666, 0.008, 0.2231], ["Se", "2a", 0.558, 0.1367, 0.0075], ["Se", "2a", 0.747, 0.4693, 0.7423], ["Se", "2a", 0.7815, 0.3494, 0.4932], ["Se", "2a", 0.9936, 0.0052, 0.7657]]}}, "measured": ["Measured at 93 K: a = 7.625 Å, b = 6.511 Å, c = 14.702 Å and β = 121.24° (Yao et al., Inorganic Chemistry, 2010; COD 4316718). The relaxed volume is 9.1% larger. In the measured cell, the relaxed fractional coordinates put every atom within 0.15 Å of its measured place."], "notes_on_the_results": {"notes": ["Relaxed BaGa₄Se₇: space group Pc, 24 atoms in the primitive cell, 28.38 Å³ per atom, 4.73 g/cm³", "Neighbours: Ba has 12 Se at 3.41 to 4.42 Å [distorted BaSe₁₂ anticuboctahedron; 1 more Se at 5.19 Å]. Ga1, Ga2, Ga3 and Ga4 have 4 Se at 2.41 to 2.56 Å [GaSe₄ tetrahedron, angles 98 to 126°]. Se1 has 2 Ga at 2.41 and 2.43 Å (102° apart) and 2 Ba at 3.48 and 4.18 Å. Se2 and Se5 have 3 Ga at 2.48 to 2.56 Å and 1 Ba at 3.99 to 4.01 Å. Se3, Se4 and Se7 have 2 Ga at 2.42 to 2.44 Å (99 to 102° apart) and 1 Ba at 3.41 to 3.53 Å. Se6 has 2 Ga at 2.43 and 2.47 Å (102° apart) and 2 Ba at 3.70 and 3.78 Å. The shortest Ga–Ga distance is 3.70 Å.", "Formation energy: −0.893 eV per atom, from bcc Ba (space group Im-3m), α-Ga (space group Cmce) and trigonal Se (space group P3_121).", "Magnetism: no moments survive from a start with parallel spins.", "Band gap (BEEF-vdW): 1.47 eV, direct, at Γ."]}, "run_times": {"this_calculation": ["The learned potential PET-MAD, first guess at the structure, which DFT may not use (24 atoms): 13 s on 4 vCPUs (AMD EPYC).", "VASP, BEEF-vdW single point, 2 runs (24 atoms): 1.8 min (8 k-points, spin-polarised, light settings) and 2.0 min (36 k-points) on 32 vCPUs (Intel Xeon).", "The learned potential PET-OMat, finite-difference Hessian to precondition DFT's relaxation (24 atoms): 12 s on 4 vCPUs (AMD EPYC).", "VASP, BEEF-vdW relaxation (24 atoms, 8 k-points, 3 steps): 2.6 min on 32 vCPUs (Intel Xeon).", "VASP, BEEF-vdW single point with band energies (24 atoms, 18 k-points, bands at 47 k-points): 5.5 min on 32 vCPUs (AMD EPYC).", "Together these used 6.4 vCPU-hours."]}}